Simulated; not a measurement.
{"formula": "Cs2PbCl6", "space_group": "Fm-3m", "property": "lattice thermal conductivity", "of": {"temperature_K": 300}, "method": {"name": "the phonons' Boltzmann equation with three-phonon, four-phonon and isotope scattering, and wave-like tunnelling between branches, on forces from r²SCAN+rVV10", "program": "The DFT code, phono3py 4.13 and FourPhonon 1.3, with our own scripts for the force constants", "known_error": "In our test of r²SCAN near 300 K on 7 crystals with such strongly damped phonons, it was typically a factor of 1.4 from the measured value, and mostly too low."}, "notes": ["The conductivity is a mean over directions, for the perfect lattice as it is at 0 K, whether or not that survives to this temperature.", "The force constants were fitted to the forces in 56 randomly displaced supercells, with Born charges found by perturbation theory with r²SCAN.", "The strongest bonds set the cubic forces' share, which says little of a loosely held atom.", "The carriers' medians are weighted by the heat that each mode carries, and that of the free path needn't be the product of the other two. These medians follow whichever modes still carry the heat, so more scattering can raise them.", "Branches are counted from the lowest at each wavevector.", "The phonons' mesh has 1,331 wavevectors, and a listed mode's share of the heat is that of all its equivalent wavevectors together. The modes nearest Γ also stand for the longer waves that the mesh misses, so their shares, and those of the lowest frequencies, depend on the mesh.", "Tunnelling between branches is in the conductivity, and is left out of the shares of the heat and of the medians.", "Wavevectors q are in the reciprocal axes of the conventional cell.", "The vibrations are calculated without spin–orbit coupling, which can shift them with such heavy atoms.", "The remaining notes are on the crystal's structure and ground state.", "The gap of a halide in r²SCAN+rVV10 is typically 25 to 35% too narrow, by our tests."], "caution": "Some of these results are doubtful; see the notes after them.", "values": {"conductivity_W_per_m_K": 0.55, "isotopically_pure_conductivity_W_per_m_K": 0.56, "conductivity_in_100_nm_grains_W_per_m_K": 0.48, "frequency_below_which_heat_is_carried_in_100_nm_grains_cm-1": {"50%": 30, "90%": 74}, "percent_of_heat_by_the_lowest_three_branches_in_100_nm_grains": 81, "lattice_thermal_diffusivity_mm2_per_s": 0.43, "isochoric_heat_capacity_MJ_per_m3_K": 1.29, "heat_carriers": {"median_free_path_nm": 9.1, "median_speed_km_per_s": 1.3, "median_lifetime_ps": 6.0, "percent_of_heat_capacity_that_carries_half_the_heat": 1.4}, "frequency_below_which_heat_is_carried_cm-1": {"50%": 27, "90%": 67}, "percent_of_heat_by_frequency_cm-1": {"0 to 25": 44, "25 to 50": 41, "50 to 75": 7, "75 to 100": 1, "100 to 125": 0, "125 to 150": 1, "150 to 175": 0, "175 to 200": 0, "200 to 225": 0, "over 225": 5}, "percent_of_heat_by_branch": {"1": 26, "2": 25, "3": 33, "4": 1, "5": 1, "6": 3, "7 to 27": 12}, "modes_that_carry_the_most_heat": [{"branch": 3, "at": "q = (1/11, 1/11, 1/11)", "equivalent_wavevectors": 8, "frequency_cm-1": 14, "speed_km_per_s": 2.6, "lifetime_ps": 18, "percent_of_heat": 4.3}, {"branch": 3, "at": "q = (2/11, 0, 0)", "equivalent_wavevectors": 6, "frequency_cm-1": 14, "speed_km_per_s": 2.3, "lifetime_ps": 31, "percent_of_heat": 4.2}, {"branch": 3, "at": "q = (3/11, 1/11, 1/11)", "equivalent_wavevectors": 24, "frequency_cm-1": 24, "speed_km_per_s": 2.4, "lifetime_ps": 9.0, "percent_of_heat": 3.9}, {"branch": 1, "at": "q = (1/11, 1/11, 1/11)", "equivalent_wavevectors": 8, "frequency_cm-1": 7, "speed_km_per_s": 1.3, "lifetime_ps": 47, "percent_of_heat": 2.9}, {"branch": 2, "at": "q = (1/11, 1/11, 1/11)", "equivalent_wavevectors": 8, "frequency_cm-1": 7, "speed_km_per_s": 1.3, "lifetime_ps": 47, "percent_of_heat": 2.9}, {"branch": 3, "at": "q = (2/11, 2/11, 0)", "equivalent_wavevectors": 12, "frequency_cm-1": 21, "speed_km_per_s": 2.4, "lifetime_ps": 10, "percent_of_heat": 2.5}, {"branch": 1, "at": "q = (3/11, 1/11, 1/11)", "equivalent_wavevectors": 24, "frequency_cm-1": 14, "speed_km_per_s": 1.5, "lifetime_ps": 13, "percent_of_heat": 2.3}, {"branch": 3, "at": "q = (4/11, 2/11, 2/11)", "equivalent_wavevectors": 24, "frequency_cm-1": 35, "speed_km_per_s": 2.1, "lifetime_ps": 7.4, "percent_of_heat": 2.2}], "heat_capacity_weighted_anharmonic_linewidth_percent_of_frequency": 5.7, "cubic_forces_at_classical_thermal_displacements_percent_of_harmonic": 25, "four_phonon_percent_of_heat_carrying_phonons_scattering": 14, "tunnelling_percent_of_conductivity": 17}, "structure": {"cell": {"a": 10.363}, "sites": [["Cs", "8c", 0.25, 0.25, 0.25], ["Pb", "4a", 0, 0, 0], ["Cl", "24e", 0.2454, 0, 0]], "relaxed_in": "r²SCAN+rVV10", "starting_structure": "a measured one from the Crystallography Open Database"}, "ground_state": {"method": "r²SCAN+rVV10", "program": "dft", "energy_above_hull_meV_per_atom": 0, "magnetic_order": "none"}, "notes_on_the_results": {"notes": ["The conductivity would be 16% higher without four-phonon scattering, and 2% lower in the relaxation-time approximation.", "Our own correction for the longest sound waves, which phono3py's mesh samples poorly, gives 8% of the conductivity.", "The grains' walls are taken to scatter every phonon. The conductivity in grains includes 0.09 W/(m K) of tunnelling, which was calculated again with the walls' scattering added to the modes' widths.", "Tunnelling isn't calculated again for the mean values without four-phonon scattering and with one isotope of each element, but is held at 0.09 W/(m K).", "By the fitted force constants, the lowest optical mode at Γ is 53 cm⁻¹, with 98% of its kinetic energy on Cs; and the lowest mode of the waves that double the cell, at L, is 28 cm⁻¹, moving the atoms mostly across the wavevector, with 38% of its kinetic energy on Pb, 34% on Cs and 28% on Cl. Under 40 cm⁻¹ the fit can be off by tens of cm⁻¹, and can hide a weak instability. A mode can be low because its atoms are heavy, so these shares needn't show which atom is held most loosely.", "At 300 K its phonons are strongly damped. Heat then also shifts their frequencies, which is left out, and can change the value by a third or more.", "A separate calculation of its harmonic spectrum, by frozen waves, found no imaginary mode at its own wavevectors."]}, "run_times": {"this_property": ["Drawing of randomly displaced supercells: 1 s on 4 vCPUs (AMD EPYC).", "r²SCAN+rVV10 single point, 60 runs: from 6 s (27 atoms, 9 k-points) to 18 s (45 atoms, 12 k-points) on 16 vCPUs (AMD EPYC), summing to 10 min.", "r²SCAN DFPT permittivity and Born charges with their ground state (9 atoms, 4×4×4 k-mesh, further k-points of its own for the field's response): 21 s on 4 vCPUs (AMD EPYC).", "phono3py and FourPhonon, phonon Boltzmann transport with three-phonon scattering and randomly sampled four-phonon processes, after a fit of force constants to given forces (9 atoms, 1,331 three-phonon q-points): 63 s on 16 vCPUs (Intel Xeon).", "Together these used 3.1 vCPU-hours."]}}